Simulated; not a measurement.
{"formula": "Sc2MnZn3", "space_group": "P6_3/mmc", "property": "magnetocrystalline anisotropy and orbital moments", "method": {"name": "r²SCAN with spin–orbit coupling, in the projected form, by second variation, summed by tetrahedra", "program": "dft", "known_error": "On 20 ferromagnetic metals in our tests, given their measured structures and orders, it had the measured easy direction for 16 and the anisotropy constant within a factor of two for 10, but another order can reverse its sign. r²SCAN has no unique form for spins that can tilt. On 60 random magnets with small cells, in the DFT code but with smearing, older PAW data and coarser k-meshes, the spin–orbit part in its multicollinear form, which we trust less, differed from the projected form's by a median of 21%, and had the other sign for 6. In the projected form, second variation came within 10% of self-consistent runs for 56 of the 58 of those that had both."}, "notes": ["The anisotropy field is 2K/M, the magnetic hardness is √(K/μ₀M²), and the bound on the energy product is for a coercivity as large as that field.", "The anisotropy is for 0 K, and includes the dipolar energy. We haven't tested the orbital moments against measurements.", "The remaining notes are on the crystal's structure and ground state.", "r²SCAN can give a metal moments that are too large, or that the real one lacks, and can choose the wrong order."], "values": {"anisotropy_constant_MJ_per_m3": 0.2, "anisotropy_energy_meV_per_magnetic_atom": 0.12, "easy_axis": "c", "direction_is_clear_of_the_k_point_error": true, "anisotropy_field_T": 1.5, "magnetic_hardness_parameter": 1.47, "bound_on_the_energy_product_kJ_per_m3": 23, "spin_magnetisation_T": 0.34, "orbital_moments_μB": {"spins along c": {"Mn": 0.01}, "spins along a": {"Mn": 0.007}}}, "structure": {"cell": {"a": 5.237, "c": 8.502}, "sites": [["Sc", "4f", "1/3", "2/3", 0.0617], ["Mn", "2a", 0, 0, 0], ["Zn", "6h", 0.8307, 0.6614, 0.25]], "relaxed_in": "r²SCAN", "starting_structure": "a calculated one from the Alexandria database"}, "ground_state": {"method": "r²SCAN", "program": "dft", "energy_above_hull_meV_per_atom": 6, "magnetic_order": "ferromagnetic"}, "notes_on_the_results": {"notes": ["Spin–orbit coupling is added to the collinear state by second variation. In r²SCAN the spin moments within atomic spheres are Sc −0.27, Mn 3.70 μB.", "The easy axis is c. Spins at right angles to it, along a, cost 0.124 meV per magnetic atom more, so K = 0.196 MJ/m³, to within about 0.005 from the k-points and how they are summed.", "In meV per magnetic atom, the energy along a less that along c is made of +0.090 from spin–orbit coupling in second variation with smearing, +0.000 from removing the smearing and +0.033 from the dipolar fields between the atoms (without a sample's shape). Half the change in each element's spin–orbit energy is Sc −0.008, Mn +0.064, Zn +0.034. That splits what two elements cause together equally between them, and would add up to the first part if second order were exact.", "Orbital moments are means over a site's atoms, projected on orthogonalised (Löwdin) atomic orbitals, in second variation, and positive where parallel to the atom's spin.", "The dipolar part is summed over the spin density of the run without spin–orbit coupling. It leaves out each atom's field on itself, taking an atom to be all the points that lie nearest to it. With touching spheres as the atoms, it would be +0.032 meV per magnetic atom, in place of +0.033.", "In its projected form, r²SCAN sees the spin density only along the direction that is being tested, so a tilt of the spins away from that direction has no exchange field.", "The finest k-mesh has 1,960 points. The directions' energies are summed on it by tetrahedra, which have no smearing but converge more slowly with the k-mesh. The density, the spin and orbital moments and the elements' shares have a Gaussian smearing of 0.1 eV. The PAW data and the cutoff, of 528 eV, are the defaults of the DFT code."]}, "run_times": {"this_property": ["r²SCAN single point (12 atoms, 245 k-points, spin-polarised): 21 s on 4 vCPUs (Intel Xeon).", "NumPy and SciPy, dipolar sum over the spin density: 7 s on 4 vCPUs (Intel Xeon).", "r²SCAN single point with force-theorem magnetic anisotropy, continued from the converged state (12 atoms, 245 k-points, 1,960-point k-mesh for the non-self-consistent bands, spin-polarised): 3.2 min on 4 vCPUs (Intel Xeon).", "Together these used 15 vCPU-minutes."]}}